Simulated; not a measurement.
{"material": "amorphous Fe₆₈B₂₁Co₁₁", "nominal_atomic_percent": {"B": 21.0, "Co": 11.0, "Fe": 68.0}, "how_its_cells_were_made": "The learned potential PET-OMat-S 1.0 cooled 4 melts of about 100 atoms (starting temperature 2600 to 2900 K) at 71 to 79 K/ps, with its pressure corrected to DFT's, to 45% of their starting temperature, and then to 300 K in a few ps. VASP, in r²SCAN at one k-point, with collinear spin from a ferromagnetic start, then relaxed each glass's atoms and volume at 0 K. So fast a quench leaves more disorder than a real glass has, and the composition may really crystallise or unmix.", "cell": "Number 3 of 3. One cell's values scatter about the glass's.", "atoms_in_the_cell": {"B": 21, "Co": 11, "Fe": 68}, "structure": {"method": "A learned potential's quench, relaxed in r²SCAN by VASP.", "cubic_cell_side_angstrom": 10.143, "positions_angstrom": {"B": [[3.35, 6.66, 7.58], [1.36, 5.55, 0.08], [8.66, 3.22, 2.09], [6.59, 9.78, 4.18], [2.72, 0.49, 0.37], [6.34, 2.15, 6.75], [9.91, 0.94, 7.39], [4.94, 9.18, 9.31], [7.06, 2.47, 2.81], [6.03, 5.06, 8.26], [9.34, 8.06, 4.66], [7.98, 5.3, 5.67], [1.08, 9.36, 8.15], [2.88, 8.2, 4.74], [4.46, 5.35, 7.27], [9.21, 3.85, 8.46], [1.68, 1.15, 4.33], [7.93, 8.24, 9.84], [0.29, 7.81, 8.04], [5.5, 2.3, 9.78], [3.69, 0.49, 6.8]], "Co": [[1.62, 0.54, 6.58], [4.38, 4.71, 2.6], [8.69, 9.28, 1.25], [3.32, 0.02, 4.86], [1.91, 2.89, 5.39], [6.95, 6.38, 9.59], [1.53, 1.86, 1.26], [7.12, 1.69, 4.82], [9.64, 9.19, 6.53], [6.98, 3.02, 8.54], [8.45, 4.42, 0.12]], "Fe": [[5.2, 0.95, 8.17], [8.06, 5.22, 7.7], [3.91, 4.53, 5.19], [8.06, 6.7, 1.46], [0.59, 2.98, 7.34], [4.75, 7.0, 9.16], [8.71, 6.19, 3.92], [5.02, 2.63, 1.76], [8.98, 1.94, 8.92], [2.38, 4.03, 1.36], [9.75, 6.77, 6.19], [1.22, 6.85, 4.4], [2.25, 8.72, 2.86], [6.58, 8.77, 8.2], [3.12, 0.61, 2.35], [5.54, 6.68, 1.78], [4.36, 8.6, 7.22], [5.16, 1.09, 3.6], [3.05, 9.89, 8.71], [6.23, 4.22, 6.24], [3.53, 6.72, 3.25], [2.01, 5.27, 6.51], [0.3, 5.56, 8.3], [7.31, 8.13, 3.16], [6.21, 6.01, 4.27], [4.48, 2.19, 5.77], [6.23, 6.66, 6.86], [4.09, 6.83, 5.63], [5.68, 3.48, 4.0], [7.38, 8.33, 5.63], [2.84, 4.8, 8.81], [9.89, 1.53, 5.28], [7.14, 0.41, 9.73], [5.69, 0.03, 5.94], [1.9, 4.77, 3.67], [9.29, 9.6, 8.98], [3.64, 8.5, 0.87], [3.41, 2.4, 9.91], [5.38, 4.47, 0.1], [1.12, 9.29, 0.58], [0.68, 3.56, 9.84], [6.97, 4.58, 2.13], [1.99, 8.04, 6.71], [8.19, 3.76, 4.13], [9.94, 8.04, 2.66], [3.21, 2.67, 3.5], [9.38, 1.47, 1.02], [3.46, 6.0, 0.72], [0.4, 0.34, 2.79], [8.42, 3.03, 6.55], [7.77, 0.57, 7.11], [8.46, 7.44, 8.0], [10.13, 4.48, 5.3], [2.1, 7.33, 9.13], [2.83, 2.28, 7.57], [6.23, 8.6, 0.75], [4.85, 0.52, 0.64], [1.11, 1.13, 9.12], [6.97, 0.41, 2.24], [9.87, 7.14, 10.11], [1.52, 6.83, 1.67], [0.42, 2.78, 3.18], [0.96, 9.26, 4.74], [7.22, 2.46, 0.77], [9.96, 4.98, 1.96], [8.67, 9.96, 4.11], [4.76, 3.42, 8.01], [4.84, 8.78, 3.33]]}}, "density": {"method": "The volume that VASP's r²SCAN gave after the learned potential's quench.", "known_error": "Against 31 measured amorphous metals it was 3% high on average, and its root-mean-square error in a change was 9%.", "g_per_cm3": 7.43}}